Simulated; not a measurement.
{"formula": "C8H7KO2S", "space_group": "P2_1/c", "property": "orbital make-up of the electronic states", "method": {"name": "r²SCAN+rVV10, with Löwdin's projections of the states", "program": "our DFT code", "known_error": "In our tests on 61 crystals, our DFT code and VASP agreed within 0.05 eV on a centre and 1 point on a share nine times in ten, but another choice of orbitals often changes a share by 10 to 60% of itself, and typically moves a centre by 0.1 eV, or by 0.3 for an early metal's d and 0.7 for a metal's p."}, "notes": ["Our DFT code projects the states on free atoms' orbitals, made orthogonal by Löwdin's method, and our own script averages over energy, so counts and shares are approximate.", "A shell's centre is the mean energy of the middle 80% of its filled states, over all its element's atoms, and its marks are the means around their 10% and 90% points. Its count includes its share of the bonds, so a formally empty shell has one too.", "What a shell has below the lowest energy that is counted, as in the 2s bands of N, O and F, is left out, so its count can be short.", "Energies are from the valence-band top, and states are counted down to −12 eV, or −17 for K 3p. A shell may have gaps between its marks, so its centre is a mean and needn't be a level. Weight in a distant band can pull a mark far out, and the centre too.", "The shares of the highest filled and the lowest empty state are means over any states that are degenerate with them. Those within 0.3 eV can differ, since a flatter band nearby can outweigh that state.", "The rest of the states lies in shells that aren't named, such as most elements' outer s, or in no orbital, as between the atoms. Most metals' empty p shells aren't projected on, so their neighbours' counts and shares take in part of that weight.", "The remaining notes are on the crystal's structure and ground state.", "The gap in r²SCAN+rVV10 is typically 20 to 30% too narrow, by our tests."], "values": {"filled_shells": {"K 3p": {"electrons_per_atom": 6.0, "centre_eV": -12.45, "lower_mark_eV": -12.6, "upper_mark_eV": -12.3}, "H 1s": {"electrons_per_atom": 0.7, "centre_eV": -5.86, "lower_mark_eV": -9.7, "upper_mark_eV": -3.3}, "C 2p": {"electrons_per_atom": 2.7, "centre_eV": -5.25, "lower_mark_eV": -9.6, "upper_mark_eV": -1.3}, "O 2p": {"electrons_per_atom": 4.4, "centre_eV": -4.4, "lower_mark_eV": -7.8, "upper_mark_eV": -0.9}, "S 3p": {"electrons_per_atom": 4.5, "centre_eV": -1.23, "lower_mark_eV": -5.3, "upper_mark_eV": -0.1}}, "shares_within_0.3_eV_of_the_valence_band_top_percent": {"S 3p": 70, "C 2p": 17, "O 2p": 9, "H 1s": 1, "the rest": 3}, "shares_within_0.3_eV_of_the_conduction_band_bottom_percent": {"C 2p": 56, "O 2p": 18, "S 3p": 13, "H 1s": 1, "the rest": 12}, "shares_of_the_highest_filled_state_percent": {"S 3p": 76, "C 2p": 18, "O 2p": 4, "the rest": 2}, "shares_of_the_lowest_empty_state_percent": {"C 2p": 51, "O 2p": 19, "S 3p": 13, "H 1s": 1, "the rest": 17}}, "structure": {"cell": {"a": 14.976, "b": 6.944, "c": 8.187, "beta": 99.66}, "sites": [["K", "4e", 0.0609, 0.1117, 0.3023], ["H", "4e", 0.2411, 0.1126, 0.1519], ["H", "4e", 0.2604, 0.6414, 0.42], ["H", "4e", 0.3334, 0.5395, 0.7331], ["H", "4e", 0.3361, 0.2119, 0.2863], ["H", "4e", 0.4288, 0.6117, 0.4808], ["H", "4e", 0.4285, 0.0721, 0.4807], ["H", "4e", 0.5116, 0.504, 0.2582], ["C", "4e", 0.1495, 0.5791, 0.1306], ["C", "4e", 0.2508, 0.5606, 0.1667], ["C", "4e", 0.2933, 0.0852, 0.2587], ["C", "4e", 0.2983, 0.5967, 0.3246], ["C", "4e", 0.2979, 0.0017, 0.5421], ["C", "4e", 0.3923, 0.5782, 0.3583], ["C", "4e", 0.3918, 0.0221, 0.5756], ["C", "4e", 0.4385, 0.5195, 0.2335], ["O", "4e", 0.1034, 0.0613, 0.6615], ["O", "4e", 0.2465, 0.0426, 0.3929], ["S", "4e", 0.1057, 0.7093, 0.5422]], "relaxed_in": "r²SCAN+rVV10", "starting_structure": "a measured one from the Crystallography Open Database"}, "ground_state": {"method": "r²SCAN+rVV10", "program": "our DFT code", "energy_above_hull_meV_per_atom": 198, "magnetic_order": "none"}, "notes_on_the_results": {"notes": ["The highest energy at which K 3p holds most of the states is −12.32 eV, and the next band begins 1.20 eV above that.", "The remaining notes are on the crystal's structure and ground state.", "Its volume ends 6% smaller than in the measured structure from which it began. The calculation leaves out thermal and zero-point expansion."]}, "run_times": {"this_property": ["Our DFT code, r²SCAN+rVV10 single point with density of states (76 atoms, 36 k-points, 224-point k-mesh for the density of states): 2.6 min on 16 vCPUs (AMD EPYC)."]}}